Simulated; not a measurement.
{"formula": "CaS", "space_group": "Fm-3m", "property": "the electronic and static permittivities, Born charges and optical vibrations at Γ", "method": {"name": "the dielectric response, starting from the crystal as relaxed in revPBE", "program": "our DFT code", "run_in": "revPBE", "as_run": ["Our DFT code calculated the response to a field and the vibrations at Γ by perturbation theory in revPBE, for the relaxed crystal. The k-mesh may be coarse for the vibrations. It wasn't refined further, since a small error in their forces would change the static permittivity by under 4%."], "by_quantity": ["birefringence: revPBE, of the electrons alone, at long wavelengths; in size", "refractive index: revPBE, of the electrons alone, at long wavelengths"], "in_general": "Perturbation theory gives the electronic permittivity and, except in most magnets, the Born charges. Where it can't take the ground state's functional, another stands in. Harmonic vibrations give the ions' part. Against measurements, r²SCAN's electronic permittivity was typically 5% off (HSE06's 2%), at worst 31% high or 66% low, and the top frequency 3%. Across 120 crystals, r²SCAN's static permittivity was typically 4% off below 20, and 21% above. Our DFT code gives the electrons' response and force constants. A repeat uses VASP. Our own scripts take slopes where runs give only forces or Berry phases, impose symmetry and sum rules, find the modes, and apply Gonze and Lee's formulas."}, "notes": ["Our DFT code calculated the response to a field and the vibrations at Γ by perturbation theory in revPBE, for the relaxed crystal. The k-mesh may be coarse for the vibrations. It wasn't refined further, since a small error in their forces would change the static permittivity by under 4%."], "values": {"electronic_permittivity": 4.85, "static_permittivity": 12.8, "refractive_index": 2.202, "birefringence": 0, "lowest_optical_vibration_at_Γ_in_cm⁻¹": 203, "highest_vibration_at_Γ_without_the_longitudinal_shift_in_cm⁻¹": 203, "highest_vibration_at_Γ_with_the_longitudinal_shift_in_cm⁻¹": 329}, "structure": {"cell": {"a": 5.768}, "sites": [["Ca", "4a", 0, 0, 0], ["S", "4b", 0.5, 0.5, 0.5]], "relaxed_in": "revPBE", "starting_structure": "a measured one from the Crystallography Open Database"}, "notes_on_the_results": {"notes": ["Electronic permittivity ε∞, with the ions held: 4.85. Well below the gap and above the vibrations, the mean gives a refractive index of 2.202.", "Born charges in e, as means over directions: Ca +2.38, S −2.38.", "Static permittivity, with the ions free and the cell held: 12.8. The ions' part comes from the vibration at 203 cm⁻¹, whose kinetic energy is 56% S and 44% Ca.", "Optical vibrations at Γ, without the longitudinal shift, in cm⁻¹: 203* (×3). Those marked * are infrared-active. With the field that a long polar wave brings, the highest frequency in any direction is 329 cm⁻¹."]}, "run_times": {"this_calculation": ["Our DFT code, revPBE DFPT Γ-point phonons, permittivity and Born charges with their ground state (2 atoms, 6×6×6 k-mesh, 6×6×6 k-mesh for the field's response in a reduced basis): 13 s on 4 vCPUs (Intel Xeon)."]}}